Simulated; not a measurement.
{"formula": "SrZnNi2F8", "space_group": "Cmmm", "property": "band gap", "method": {"name": "HSE06, without phonons or spin–orbit coupling", "program": "dft", "known_error": "In our tests on 44 magnetic insulators of 3d metals, HSE06 missed the measured gap, mostly an edge of absorption, by 0.7 eV on average, and was usually too wide."}, "notes": ["Whether the gap is direct is judged in the zone of the magnetic cell, which is twice as large as the crystal's primitive cell and folds its bands.", "Excitations within a partly filled d shell can absorb light far below this gap.", "The remaining notes are on the crystal's structure and ground state.", "r²SCAN+U can choose the wrong magnetic order, or give one to a crystal that really has none."], "values": {"band_gap_eV": 6.24, "gap_type": "indirect, but nearly direct", "least_direct_gap_eV": 6.25, "sizes_of_the_largest_moments_within_atomic_spheres_μB": {"Ni": 1.76}}, "structure": {"cell": {"a": 6.806, "b": 7.045, "c": 6.538}, "sites": [["Sr", "2a", 0, 0, 0], ["Zn", "2d", 0, 0, 0.5], ["Ni", "4l", 0, 0.5, 0.2647], ["F", "4i", 0, 0.332, 0], ["F", "4j", 0, 0.3057, 0.5], ["F", "8o", 0.21, 0, 0.2851]], "relaxed_in": "r²SCAN+U (U = 2.4 eV on Ni)", "starting_structure": "a calculated one from the Alexandria database"}, "ground_state": {"method": "r²SCAN+U", "program": "dft", "energy_above_hull_meV_per_atom": 87, "band_gap_eV": 5.08, "magnetic_order": "antiferromagnetic"}, "run_times": {"this_property": ["HSE06 single point with band energies (24 atoms, 16 k-points, bands at 2 k-points, spin-polarised): 34 s on 16 vCPUs (AMD EPYC)."]}}